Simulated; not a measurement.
{"formula": "Sc2Si2O7", "space_group": "Fd-3m", "property": "point defect", "of": {"defect": "Mg on Sc's site"}, "method": {"name": "DD-RSH-CAM supercell at one k-point, with the atoms held where r²SCAN left them after a search in PBEsol, and corrected for its size", "program": "VASP 6.6.1, with our DFT code for the band gap and the permittivities, and pydefect 0.10.1 for the correction", "known_error": "Four deep acceptors' levels were 0.4 to 1.2 eV deeper than measured."}, "notes": ["Charges from +1 to −1 were calculated, in a supercell of 88 atoms whose images lie 9.3 Å apart. There, at one mean-value k-point, away from Γ, VASP relaxed eight defect structures with PBEsol, and then, with r²SCAN, the best at each charge that the defect held. A relaxation stops, often at its first step in the second functional, once it is predicted to gain under 4 meV more in the first or 8 meV in the second, and that gain is counted. One that runs out of steps may have up to 50 meV left. The size correction (after Kumagai and Oba) uses a static permittivity of 23.", "Only the nearest neighbours are listed, so longer bonds may be left out.", "In our tests on nine oxides of Zn, Cd or main-group metals, DD-RSH-CAM's gap was always wider than the measured one, by 0.7 eV on average. So this gap may be too wide, and levels may lie nearer one edge or both than is given.", "The remaining notes are on the crystal's structure and ground state.", "The measured crystal that matches it was made under high pressure, and may be only metastable at normal pressure.", "A real form can lie above another if it is made at high pressure or temperature. DFT can also misrank two forms, as r²SCAN puts rutile above anatase, and hcp Co above bcc.", "The gap in r²SCAN is typically 20 to 30% too narrow, by our tests."], "caution": "Some of these results are doubtful; see the notes after them.", "structure": {"origin_choice": 2, "cell": {"a": 9.286}, "sites": [["Sc", "16c", 0, 0, 0], ["Si", "16d", 0.5, 0.5, 0.5], ["O", "8a", 0.125, 0.125, 0.125], ["O", "48f", 0.4261, 0.125, 0.125]], "relaxed_in": "r²SCAN", "starting_structure": "a measured one from the Crystallography Open Database"}, "values": {"host_band_gap_eV": 7.25, "stable_charges": [0, -1], "further_charges_may_be_stable": true, "transition_levels": [{"charges": "0/-1", "above_valence_band_eV": 1.45, "below_conduction_band_eV": 5.8}]}, "ground_state": {"method": "r²SCAN", "program": "our DFT code", "energy_above_hull_meV_per_atom": 68, "magnetic_order": "none"}, "notes_on_the_results": {"notes": ["VASP then ran DD-RSH-CAM on three of the defect's structures and on the perfect cell, with the atoms held. Those are the states that were stable in r²SCAN or might become so, and the hybrid hasn't tested any other charge. The valence-band top is the perfect cell's highest level, moved by r²SCAN's step from its k-point to the true top, and the gap of 7.2 eV is DD-RSH-CAM's by our DFT code. DD-RSH-CAM's share of exact exchange falls from 100% at short range to 24% at long range, which is the inverse of the crystal's electronic permittivity, and is half way between at 0.3 Å.", "As the Fermi level rises through the gap, the defect's charge goes from 0 to −1. (0/−1) lies 1.45 eV above the valence-band top and 5.80 eV below the conduction-band bottom. No positive state was found to be stable in the gap (but no starting structure put a second hole into the first one's distortion).", "Counting from the valence-band top, the study from r²SCAN's energies, in HSE06's gap of 5.7 eV, has (0/−1) at 0.96 eV. That puts (0/−1) 4.71 eV below HSE06's conduction-band bottom. That study's energy at a charge of 0 isn't plain r²SCAN's, whose self-interaction tends to spread a carrier. The trapped hole's energy is taken from its orbital, as calculated in the same structure without that carrier.", "At a charge of −1, it has 8 O at 1.96 to 2.40 Å, where Sc had 8 O at 2.01 to 2.32 Å. At a charge of 0, with one unpaired electron and 72% of the atoms' spin on one O, it has 7 O at 1.95 to 2.49 Å, where Sc had 8 O at 2.01 to 2.32 Å (of which 1 O is now 2.72 Å away), and lies 0.3 Å off the site.", "At a charge of 0, DD-RSH-CAM leaves a force of 1.1 eV/Å, net of any in the perfect cell, on an atom, so that state might gain up to some tenths of an eV by relaxing. With self-interaction taken out, the study in r²SCAN traps a hole 0.96 eV from the valence-band top, at a charge of 0. Methods can differ by half an eV or more on such a carrier, even on one structure.", "The remaining notes are on the crystal's structure and ground state.", "The crystal lies 68 meV per atom above another structure of this formula, a measured one (COD 1528085) in space group C2/m."]}, "run_times": {"this_property": ["Our DFT code, r²SCAN DFPT permittivity and Born charges with their ground state (22 atoms, 4×4×4 k-mesh, further k-points of its own for the field's response): 9 s on 16 vCPUs (AMD EPYC).", "Our DFT code, RPA@r²SCAN dielectric matrix at one q-point with its ground state (22 atoms, 4 k-points, 835 empty bands, 150 eV screening cutoff): 15 s on 16 vCPUs (AMD EPYC).", "Our DFT code, DD-RSH-CAM single point (22 atoms, 3×3×3 k-mesh): 8 s on 16 vCPUs (Intel Xeon 6975P-C).", "Our DFT code, DD-RSH-CAM's screened stand-in single point with band energies (22 atoms, 3×3×3 k-mesh, bands at 3 k-points): 40 s on 16 vCPUs (AMD EPYC).", "Our DFT code, r²SCAN single point (22 atoms, 4×4×4 k-mesh): 7 s on 4 vCPUs (AMD EPYC).", "Our DFT code, HSE06 single point with band energies (22 atoms, 3×3×3 k-mesh, bands at 3 k-points): 28 s on 16 vCPUs (AMD EPYC).", "Our DFT code, r²SCAN single point with band energies (22 atoms, 5×5×5 k-mesh, bands at 4 k-points): 4 s on 4 vCPUs (Intel Xeon 6975P-C).", "Our DFT code, r²SCAN DFPT Γ-point phonons, permittivity and Born charges with their ground state (22 atoms, 4×4×4 k-mesh, further k-points of its own for the field's response): 33 s on 16 vCPUs (AMD EPYC).", "pydefect, finite-size charge corrections, 14 runs: 2 to 3 s each on 4 vCPUs (AMD EPYC), summing to 29 s.", "Its runs, timed or not, include those on the perfect crystal, and the semilocal search for the defect's structures."]}}